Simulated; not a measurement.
{"formula": "Na4NiSeO6", "space_group": "C2", "property": "magnetic ground state among collinear orders", "method": {"name": "r²SCAN+U (U = 2.4 eV on Ni)", "program": "dft", "known_error": "On oxides and halides with a U in our tests, it told rightly whether a magnet has a net moment or is an antiferromagnet in 158 of 184, missed measured ordered moments by 0.3 μB on average, and gave an order to 10 of 11 that really have none. Its competing phases and elements may have used any of our builds. Put on one zero, their energies agreed within 0.13 meV per atom in nine of ten, but about one magnetic run in fifty ended in another state."}, "notes": ["The moments are spins alone, and a site's is that within a sphere whose radius is about 0.4 of its atom's shortest bond.", "A label such as O1 counts that element's sites, in the structure's order.", "In our tests on oxides of divalent Mn or Ni, the gap in r²SCAN with a U was mostly too narrow, by up to 1.8 eV."], "caution": "Some of these results are doubtful; see the notes after them.", "values": {"magnetic_order": "antiferromagnetic", "kind_of_order_is_decided_in_this_method": true, "net_moment_μB_per_formula_unit": 0.0, "site_moments_μB": {"Ni": [1.69, -1.69], "O1": [0.04, -0.04], "O2": [0.04, -0.04], "O3": [0.04, -0.04]}, "list_of_orders": [{"order": "the ground state's order (spins opposed in 2/3 of the Ni–Ni pairs at 5.30 Å, none at 5.56 Å and all at 6.30 Å)", "energy_meV_per_magnetic_atom": -0.8}, {"order": "spins opposed in 2/3 of the Ni–Ni pairs at 5.30 Å, all at 5.56 Å and all at 6.30 Å", "energy_meV_per_magnetic_atom": -0.8}, {"order": "spins opposed in 2/3 of the Ni–Ni pairs at 5.30 Å, all at 5.56 Å and none at 6.30 Å", "energy_meV_per_magnetic_atom": -0.7}, {"order": "spins opposed in 2/3 of the Ni–Ni pairs at 5.30 Å, none at 5.56 Å and none at 6.30 Å", "energy_meV_per_magnetic_atom": -0.7}, {"order": "parallel spins", "energy_meV_per_magnetic_atom": 0}]}, "structure": {"cell": {"a": 5.313, "b": 9.171, "c": 5.564, "beta": 109.24}, "sites": [["Na", "2a", 0, 0, 0], ["Na", "2a", 0, 0.3196, 0], ["Na", "2a", 0, 0.6655, 0], ["Na", "2b", 0, 0.1608, 0.5], ["Ni", "2b", 0, 0.8281, 0.5], ["Se", "2b", 0, 0.4937, 0.5], ["O", "4c", 0.1956, 0.6427, 0.7013], ["O", "4c", 0.2149, 0.4841, 0.3029], ["O", "4c", 0.2261, 0.3567, 0.7024]], "relaxed_in": "r²SCAN+U (U = 2.4 eV on Ni)", "starting_structure": "a calculated one from the Open Quantum Materials Database"}, "ground_state": {"method": "r²SCAN+U", "program": "dft", "energy_above_hull_meV_per_atom": 30}, "notes_on_the_results": {"notes": ["By their coarse meshes of k-points, the list's energies can be several meV off.", "The lowest orders that were compared lie within 1 meV per magnetic atom of each other, so in this method the crystal would order only below about 10 K, if at all, unless other pairs of spins couple more strongly.", "Spins are opposed in 2/3 of the Ni–Ni pairs at 5.30 Å and in none at 5.56 Å. The spins form alternating (110) layers, 4.4 Å apart.", "This is the lowest state found from seven collinear starts. The list's distances and energies, per Ni, are from rougher runs with fewer k-points, on the structure relaxed from parallel spins. With the full k-points, and relaxed only where that promised a gain, this state lies 0.8 meV per Ni below parallel spins. Relaxing this order promised next to no gain, so its structure is the one to which the parallel start relaxed. The list leaves out further states, from 0.0 up."]}}